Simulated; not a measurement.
{"formula": "CaGe2Br6", "space_group": "C2/m", "property": "electric field gradients and quadrupole couplings", "method": {"name": "r²SCAN+rVV10", "program": "dft", "known_error": "In our tests on 74 crystals, 83 quadrupole couplings of various elements lay typically 10% from the measured ones, and within 25% four times in five, though small ones can be far off."}, "notes": ["The gradients are for atoms at rest. Vzz is the tensor's principal value of largest size. A coupling is the size of eQVzz/h, for the isotope's tabulated quadrupole moment Q (Stone, IAEA, INDC(NDS)-0833, 2021). A site's number counts its element's sites in the structure's order.", "The remaining notes are on the crystal's structure and ground state.", "The gap of a halide in r²SCAN+rVV10 is typically 25 to 35% too narrow, by our tests."], "values": {"sites": {"Ca": {"Vzz_1e21_V_per_m2": 0.7, "asymmetry": 0.46, "isotope": "43Ca", "quadrupole_coupling_size_MHz": 0.688, "highest_NQR_line_MHz": 0.144}, "Ge": {"Vzz_1e21_V_per_m2": 0.71, "asymmetry": 0.23, "isotope": "73Ge", "quadrupole_coupling_size_MHz": 3.38, "highest_NQR_line_MHz": 0.561}, "Br1": {"Vzz_1e21_V_per_m2": -11.1, "asymmetry": 0.21, "Vzz_axis": "along c (towards a neighbouring Ca)", "isotope": "79Br", "quadrupole_coupling_size_MHz": 82.8, "highest_NQR_line_MHz": 41.7}, "Br2": {"Vzz_1e21_V_per_m2": -1.23, "asymmetry": 0.14, "Vzz_axis": "at 71° to its shortest bond (to Ge)", "isotope": "79Br", "quadrupole_coupling_size_MHz": 9.19, "highest_NQR_line_MHz": 4.61}, "Br3": {"Vzz_1e21_V_per_m2": 10.8, "asymmetry": 0.04, "Vzz_axis": "towards a neighbouring Ge", "isotope": "79Br", "quadrupole_coupling_size_MHz": 80.9, "highest_NQR_line_MHz": 40.5}}}, "structure": {"cell": {"a": 14.437, "b": 4.066, "c": 9.454, "beta": 102.4}, "sites": [["Ca", "2a", 0, 0, 0], ["Ge", "4i", 0.3312, 0, 0.6629], ["Br", "4i", 0.0309, 0, 0.3123], ["Br", "4i", 0.3074, 0, 0.3603], ["Br", "4i", 0.3569, 0, 0.9668]], "relaxed_in": "r²SCAN+rVV10", "starting_structure": "a calculated one from the Alexandria database"}, "ground_state": {"method": "r²SCAN+rVV10", "program": "dft", "energy_above_hull_meV_per_atom": 12, "magnetic_order": "none"}, "notes_on_the_results": {"notes": ["By Löwdin's projections, Br1's p orbital along the axis of Vzz holds 1.86 electrons, and the two across it 1.73 each on average; Br2's p orbital along the axis of Vzz holds 1.76 electrons, and the two across it 1.75 each on average; Br3's p orbital along the axis of Vzz holds 1.71 electrons, and the two across it 1.84 each on average. These counts move charge from anions to cations, so they compare only between sites with like neighbours, and to about 0.03 electron. In our tests an imbalance of under 0.2 electron followed the gradient poorly."]}, "run_times": {"this_property": ["r²SCAN+rVV10 single point with electric field gradients (9 atoms, 144 k-points): 28 s on 4 vCPUs (Intel Xeon).", "r²SCAN+rVV10 single point (9 atoms, 144 k-points): 53 s on 4 vCPUs (Intel Xeon).", "Together these used 5.4 vCPU-minutes."]}}